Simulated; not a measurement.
{"formula": "CsTlZnI4", "space_group": "P2_1/m", "property": "relaxed structure and formation energy", "method": {"name": "r²SCAN+rVV10", "program": "our DFT code"}, "notes": ["The values with spin–orbit coupling rest on a further run, with no atom moved. All the others leave it out. In our tests on six compounds, our DFT code and VASP differed by 0.01 eV per atom on average in the coupling's effect on the formation energy.", "The hull is built from a list of measured and predicted phases of these elements, in the same method. Most of those were relaxed by a learned potential and then loosely by DFT, which in a few left the potential's cell as it was.", "Without spin–orbit coupling, which lowers free atoms of Tl, Pb, Bi and Po, the cohesive energy is too high.", "A label such as I1 counts that element's sites, in the structure's order.", "The formation energy is relative to bcc Cs, hcp Tl, hcp Zn and solid I₂.", "Our list of phases has no other structure of this formula, so none was compared.", "Without spin–orbit coupling, the gap in r²SCAN+rVV10 of a halide of Tl or Pb is typically about 10% too narrow.", "With spin–orbit coupling a gap in r²SCAN+rVV10 is usually too narrow, so it needn't be nearer the real one than the gap without."], "values": {"formation_energy_eV_per_atom": -1.038, "energy_above_hull_meV_per_atom": 0, "cohesive_energy_eV_per_atom": 2.56, "band_gap_eV": 3.6, "gap_is_direct": false, "least_direct_gap_eV": 3.65, "density_g_per_cm3": 5.23, "volume_Å3_per_atom": 41.28, "magnetic_order": "none", "formation_energy_with_spin_orbit_eV_per_atom": -1.001, "band_gap_with_spin_orbit_eV": 3.06, "least_direct_gap_with_spin_orbit_eV": 3.09, "dimensions_of_bonding": 3, "is_polar": false, "nearest_neighbours_Å": {"Zn–I": 2.59, "Tl–I": 3.45, "Cs–I": 3.75}, "neighbours": {"Cs": "11 I at 3.75 to 4.67 Å and 1 Zn at 4.18 Å", "Tl": "7 I at 3.45 to 3.86 Å and 1 Zn at 3.74 Å [2 more I at 4.27 Å]", "Zn": "4 I (1 at 2.59 and 3 at 2.60 Å) [ZnI₄ tetrahedron, angles 107 to 116°]", "I1": "1 Zn at 2.59 Å, 1 Tl at 3.59 Å (Zn–I–Tl 82°) and 4 Cs (1 at 4.03, 2 at 4.11 and 1 at 4.47 Å)", "I2": "1 Zn at 2.60 Å, 2 Tl at 3.45 and 3.86 Å and 1 Cs at 3.75 Å", "I3": "1 Zn at 2.60 Å, 2 Tl at 3.58 and 3.64 Å and 3 Cs (1 at 3.90, 1 at 4.01 and 1 at 4.67 Å)"}, "lowest_mixture_of_other_formulas": [{"formula": "Cs2ZnI4", "space_group": "P2_1/m", "share_of_atoms": 0.5, "formation_energy_eV_per_atom": -1.361, "structure_is_by_analogy": true}, {"formula": "Tl4ZnI6", "space_group": "Ama2", "share_of_atoms": 0.393, "formation_energy_eV_per_atom": -0.722, "structure_is_by_analogy": true}, {"formula": "ZnI2", "space_group": "I4_1/acd", "share_of_atoms": 0.107, "formation_energy_eV_per_atom": -0.673, "structure_is_from": "the Materials Project"}], "energy_above_that_mixture_meV_per_atom": -1}, "structure": {"cell": {"a": 7.098, "b": 8.081, "c": 10.961, "beta": 113.19}, "sites": [["Cs", "2e", 0.2073, 0.25, 0.416], ["Tl", "2e", 0.3088, 0.25, 0.964], ["Zn", "2e", 0.6759, 0.25, 0.7954], ["I", "2e", 0.8848, 0.25, 0.6474], ["I", "2e", 0.8913, 0.25, 0.0502], ["I", "4f", 0.444, 0.5123, 0.7403]], "relaxed_in": "r²SCAN+rVV10", "before_relaxation": {"source": "a calculated one from the Alexandria database", "space_group": "P2_1/m", "cell": {"a": 7.988, "b": 8.298, "c": 10.462, "beta": 108.66}, "sites": [["Cs", "2e", 0.2334, 0.25, 0.4324], ["Tl", "2e", 0.2696, 0.25, 0.95], ["Zn", "2e", 0.7077, 0.25, 0.8116], ["I", "2e", 0.8977, 0.25, 0.6447], ["I", "2e", 0.9067, 0.25, 0.0656], ["I", "4f", 0.4948, 0.5029, 0.7615]]}}, "notes_on_the_results": {"notes": ["DFT reaches this structure both by itself and after a learned potential has taken the relaxation's first steps. No distortion of lower symmetry was looked for, except any that an order of spins or orbitals brings, so the crystal may be unstable against one.", "Through its 7 I, Tl shares a face with 1 Zn, edges with 2 Tl and 1 Zn, and corners with 2 Tl and 2 Zn. Through its 4 I, Zn shares a face with 1 Tl, an edge with 1 Tl, and corners with 2 Tl. That count leaves out Cs.", "No moments survive from a start with parallel spins.", "The band gap is indirect, from the zone-boundary point k = (0.5, 0, 0) to Γ. The least direct gap lies at the zone-boundary point k = (0.5, 0, 0). Here k is in the reciprocal axes of the conventional cell."], "on_the_method": {"known_error": "On compounds with a large volume per atom in our tests, it missed measured formation enthalpies by 0.06 eV per atom and volumes by 1.7% on average. Its competing phases and elements may have used any of our builds. Put on one zero, their energies agreed within 0.13 meV per atom in nine of ten, but about one magnetic run in fifty ended in another state."}}, "run_times": {"relaxation_and_ground_state": ["The learned potential PET-MAD, first guess at the structure, which DFT may not use (14 atoms): 13 s on 4 vCPUs (AMD EPYC).", "Our DFT code, r²SCAN+rVV10 single point (14 atoms, 20 k-points, spin-polarised): 10 s on 16 vCPUs (Intel Xeon).", "Our DFT code, r²SCAN+rVV10 single point, 2 runs (14 atoms): 16 s (12 k-points) and 37 s (16 k-points, spin-polarised) on 4 vCPUs (Intel Xeon).", "Our DFT code, r²SCAN+rVV10 relaxation, 4 runs (14 atoms): from 7 s (12 k-points, 2 steps) to 27 s (20 k-points, 8 steps) on 16 vCPUs (Intel Xeon), summing to 73 s.", "Our DFT code, r²SCAN+rVV10 single point with band energies, 3 runs (14 atoms, 24 k-points): from 17 s (bands at 37 k-points) to 19 s (bands at 69 k-points) on 16 vCPUs (Intel Xeon), summing to 53 s.", "Our DFT code, r²SCAN+rVV10+SOC single point with band energies, 2 runs (14 atoms, 12 k-points): 10 s (bands at 10 k-points) and 24 s (with a search for the band edges over many further k-points) on 16 vCPUs (AMD EPYC).", "Together these used 50 vCPU-minutes."]}}